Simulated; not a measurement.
{"formula": "Na2S", "space_group": "Fm-3m", "property": "point defect", "of": {"defect": "S vacancy"}, "method": {"name": "r²SCAN supercell at one k-point, searched from several starting structures in PBEsol, corrected for its size, and set against HSE06's band edges", "program": "VASP 6.6.1, with our DFT code for the band edges and the permittivity, and pydefect 0.10.1 for the correction", "known_error": "Seven anion vacancies' levels were 0.6 eV from measured ones on average; formation energies were 0.5 eV off for Schottky and Frenkel pairs, nearly all in halides, and a like calculation of neutral oxygen vacancies was 0.8 eV off."}, "notes": ["Charges from +2 to 0 were calculated, in a supercell of 48 atoms whose images lie 11.3 Å apart. There, at one mean-value k-point, away from Γ, VASP relaxed six defect structures with PBEsol, and then, with r²SCAN, the best at each charge that the defect held. A relaxation stops, often at its first step in the second functional, once it is predicted to gain under 4 meV more in the first or 8 meV in the second, and that gain is counted. One that runs out of steps may have up to 50 meV left. The size correction (after Kumagai and Oba) uses a static permittivity of 6.2.", "The remaining notes are on the crystal's structure and ground state.", "The gap in r²SCAN is typically 20 to 30% too narrow, by our tests."], "caution": "Some of these results are doubtful; see the notes after them.", "structure": {"cell": {"a": 6.509}, "sites": [["Na", "8c", 0.25, 0.25, 0.25], ["S", "4a", 0, 0, 0]], "relaxed_in": "r²SCAN", "starting_structure": "a measured one from the Crystallography Open Database"}, "values": {"host_band_gap_eV": 3.53, "stable_charges": [2, 1, 0], "further_charges_may_be_stable": true, "transition_levels": [{"charges": "+2/+1", "above_valence_band_eV": 1.47, "below_conduction_band_eV": 2.06}, {"charges": "+1/0", "above_valence_band_eV": 2.58, "below_conduction_band_eV": 0.95}], "formation_energy_with_fermi_level_at_valence_band_top_eV": {"+2": -3.24, "+1": -1.77, "0": 0.81}, "formation_energy_with_fermi_level_in_mid_gap_eV": -0.01, "growth_for_these_energies": {"favours_the_defect": "most", "chemical_potentials_from_elements_at_0_K_eV": {"S": -3.82}, "in_equilibrium_with": ["elemental Na"]}, "opposite_growth": {"chemical_potentials_from_elements_at_0_K_eV": {"S": -0.21}, "in_equilibrium_with": ["solid Na₂S₂ from the Materials Project"], "adds_to_formation_energy_eV": 3.62}, "unpaired_electrons": {"+2": 0, "+1": 1, "0": 0}, "capture_of_a_carrier": {"charge_before": 2, "captures": "electron", "zero_phonon_line_eV": 2.06, "relaxation_energy_eV": 0.74, "mean_phonon_energy_meV": 22, "huang_rhys_factor": 34.3, "classical_barrier_to_nonradiative_capture_eV": 0.59, "emission_peak_if_radiative_eV": 1.32, "emission_width_at_300_K_eV": 0.47}}, "ground_state": {"method": "r²SCAN", "program": "our DFT code", "energy_above_hull_meV_per_atom": 0, "magnetic_order": "none"}, "notes_on_the_results": {"notes": ["Aligned by the mean electrostatic potential, HSE06's valence-band top lies 0.42 eV below r²SCAN's, and its conduction-band bottom level with r²SCAN's, whose gap is 3.11 eV with the supercell's settings. Unless it is said below, a deep level stays put while those edges move, so its depth changes by that edge's shift.", "At a charge of +2, its 8 nearest Na (at first 2.82 Å away) move about 0.4 Å outwards. At a charge of +1, with one unpaired electron, its 8 nearest Na (at first 2.82 Å away) move about 0.2 Å outwards. At a charge of 0, its 8 nearest Na (at first 2.82 Å away) move about 0.05 Å outwards.", "At a charge of +2 the defect can capture an electron from the conduction-band bottom, which frees 2.06 eV. The atoms then move, by 3.3 amu^½ Å in mass-weighted distance, and give 0.74 eV to phonons, so the emission peaks at 1.32 eV. Of that relaxation, 0.28 eV is the correction for the cell's size, mostly for the ions' polarisation beyond it. The motion and its forces are only those within the cell. By the forces that set off that motion, the phonons' mean energy is 22 meV, and so the Huang–Rhys factor is 34. That makes the band 0.30 eV wide at half its height in the cold, and 0.47 eV at 300 K. The two states' parabolas cross 0.59 eV up, which is the classical barrier to capture without light. Any error in HSE06's gap passes into these energies. Stiff modes rule the phonons' mean energy, so the Huang–Rhys factor is a lower bound. In our tests in GaN, this method's emission peaks were 0.15 to 0.9 eV too low.", "No run was made at a negative charge, since the search stops where PBEsol shows no level of the defect's own for more electrons, so such a state isn't ruled out.", "With the Fermi level less than 1.77 eV above the valence-band top its energy is below zero, so it would form until it had pushed the Fermi level back.", "HSE06 often makes so wide a gap too narrow, by a few tenths of an eV or, in the widest, by over 2 eV, so levels may lie further from one edge or both than is given, and one just inside the true gap may be missed. The edges' error also passes into the formation energies of charged states, and of those with a shallow or localised carrier.", "The remaining notes are on the crystal's structure and ground state.", "Learned potentials relaxed some other structures of this formula and put them higher, and DFT didn't calculate them, so one may still be lower."]}, "run_times": {"this_property": ["Our DFT code, r²SCAN single point (3 atoms, 5×5×5 k-mesh): 5 s on 4 vCPUs (AMD EPYC).", "Our DFT code, HSE06 single point with band energies (3 atoms, 4×4×4 k-mesh, bands at 1 k-point): 8 s on 16 vCPUs (AMD EPYC).", "Our DFT code, r²SCAN single point with band energies (3 atoms, 7×7×7 k-mesh, bands at 4 k-points): 5 s on 4 vCPUs (AMD EPYC).", "Our DFT code, r²SCAN DFPT Γ-point phonons, permittivity and Born charges with their ground state (3 atoms, 5×5×5 k-mesh, further k-points of its own for the field's response): 16 s on 4 vCPUs (Intel Xeon).", "pydefect, finite-size charge corrections, 8 runs: 2 to 3 s each on 4 vCPUs (Intel Xeon), summing to 19 s.", "Its runs, timed or not, include those on the perfect crystal, and any on an element, but not those behind its hull of competing phases."]}}